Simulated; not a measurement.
{"case": "Al in place of Ga or In at the interface of In₀.₂₅Ga₀.₇₅N on GaN(0001)", "method": "The results below are calculated by density functional theory, and not measured. Each follows the name of its functional. The learned potential PET-MAD relaxed 101 starting structures. From its lowest, r²SCAN in our DFT code (PAW, 500 eV, Gaussian smearing of 0.1 eV) relaxed 10 to 0.02 eV/Å on a shifted 4×4 k-mesh, and gave the listed sites' values on 8×8. The cell keeps the clean superlattice's size. HSE06, also in our DFT code, ran on the whole cell at r²SCAN's structures. Its value is its difference from r²SCAN on 4×4, added to r²SCAN's. Taking that on 3×3 instead moves the energies and shifts that are given by up to 0.01 eV. Band edges are the bulk crystal's in the same functional, placed in the cell by the potential at its atoms. For the lower density, only each region's lowest site, and any undistorted rival of a distorted one, were relaxed again by r²SCAN in a wider cell, with spin where they had it and values on 3×3. The meshes leave a change of under about 0.03 eV between the densities unresolved. A site has spin only where a moment is given. Nothing has spin–orbit coupling.", "check_against_measurements": "Eight partition energies, of B, P and As between Si or Ge and SiGe and of Be and Zn at junctions on GaAs and InP, were compared with values worked out from measured concentrations, after scaling to the measured alloy where that differed. r²SCAN had the preferred side right in all eight and missed them by 0.05 eV (root mean square), and HSE06 by 0.07 eV, against 0.12 eV for guessing no preference. Arsenic was tested only against Ge, and the values on Si are means over two ordered alloys, of which that with 25% Ge gave P no preference. No measurement tested the segregation energies to the interface itself, the shifts, the offsets, any interstitial, any other dopant or host, or any other sort of junction.", "numerical_checks": "In 13 cases at such junctions, r²SCAN single points in VASP came within 0.02 eV of our DFT code's for one segregation energy each and any shift, and a finer k-mesh moved those by up to 0.02 eV. A longer search found no lower site for that energy. In eight more, with Li, Na, Cu, Br, Tl, Pb, Sc and Cd, r²SCAN in VASP came within 0.03 eV.", "limits": "This is one ordered interface at 0 K, with one dopant atom in each cell. It has no steps, dislocations, vacancies, clusters or second phases, which can dominate a real sample, and nothing tests whether so much of the dopant would dissolve.", "interface": "Calculated figures here are r²SCAN's, unless another method is named. The cell is a coherent (0001) superlattice of 23 Å of GaN and 24 Å of In₀.₂₅Ga₀.₇₅N, in the wurtzite structure, at r²SCAN's lattice constant of GaN (a = 3.183 Å). The In₀.₂₅Ga₀.₇₅N is compressed by 2.8% in the plane. The In₀.₂₅Ga₀.₇₅N is an ordered stand-in for the random alloy, in which every N has one In and three Ga neighbours. The two interfaces have opposite polarisation charges, and the doped one, in the cell's middle, has the In₀.₂₅Ga₀.₇₅N on the Ga-polar face. In the clean cell no carriers screen those charges, so an electron's energy changes by +0.24 eV/nm upwards through the GaN and by −0.24 through the In₀.₂₅Ga₀.₇₅N. These fields depend on the layers' thicknesses, and a dopant's carriers can screen them. The atoms and the period were relaxed in r²SCAN from the ideal lattice's sites. No intermixed or stepped interface was tried, and there are no dislocations.", "definitions": "The segregation energy is that of the cell with Al on the lowest site found at the interface, less that with it on the lowest found in one side's interior, both in place of Ga or In. It is negative where the dopant prefers the interface, which reaches from about 3.8 Å under the boundary to 2.7 Å over it. The boundary is the height at which GaN, below, meets In₀.₂₅Ga₀.₇₅N. The energies in sites count from that lowest site at the interface. Every cell is neutral and has one dopant, so in an interior too the dopants form a sheet. Its carriers can pass to the other side, 1 to 2 nm away, so that reference isn't a bulk crystal's at a set Fermi level. The shift is the rise that the dopant gives to the bands of In₀.₂₅Ga₀.₇₅N against those of GaN, from the electrostatic potential at each side's deep atoms, followed along its slope to the boundary. Only one of the cell's two interfaces is doped. An offset is the edge of In₀.₂₅Ga₀.₇₅N less that of GaN. Sites that replace different atoms are compared at the chemical potentials that the crystals GaN and InGa₃N₄ set. It wasn't tried in place of N or as an interstitial, where it may lie lower.", "warnings": ["Some of these results are doubtful; see the notes after them."], "dopant_density_in_1e14_per_cm2": 2.85, "segregation_energy_eV": {"from the interior of GaN": {"r2SCAN": -0.07, "HSE06": -0.07}, "from the interior of In₀.₂₅Ga₀.₇₅N": {"r2SCAN": 0.01, "HSE06": 0.01}}, "band_offset_shift_eV": {"r2SCAN": 0.04, "HSE06": 0.04}, "lowest_site_at_the_interface": {"relaxed_in": "r2SCAN", "place": "the second atomic layer of In₀.₂₅Ga₀.₇₅N", "sort": "in place of Ga", "height_over_the_boundary_A": 1.6, "neighbours": "4 N at 1.87 to 1.92 Å", "replaces_atom": 77}, "partition_energy_eV": {"inside In₀.₂₅Ga₀.₇₅N less inside GaN": {"r2SCAN": -0.08, "HSE06": -0.08}}, "band_offsets_eV": {"r2SCAN": {"clean": {"valence": 0.21, "conduction": -0.57}, "doped": {"valence": 0.25, "conduction": -0.53}}, "HSE06": {"clean": {"valence": 0.21, "conduction": -0.6}, "doped": {"valence": 0.25, "conduction": -0.56}}}, "at_a_lower_density_in_r2SCAN": {"dopant_density_in_1e14_per_cm2": 0.71, "segregation_energy_eV": {"from the interior of GaN": -0.07, "from the interior of In₀.₂₅Ga₀.₇₅N": 0.01}, "band_offset_shift_eV": 0.01, "neighbours_at_the_interface": "4 N at 1.86 to 1.91 Å"}, "sites": [{"relaxed_in": "r2SCAN", "place": "the interior of GaN", "sort": "in place of Ga", "height_over_the_boundary_A": -11.3, "neighbours": "4 N at 1.90 Å", "replaces_atom": 37, "counts_as_the_interface": false, "energy_eV": {"r2SCAN": 0.07, "HSE06": 0.07}}, {"relaxed_in": "r2SCAN", "place": "the fifth atomic layer of GaN", "sort": "in place of Ga", "height_over_the_boundary_A": -6.2, "neighbours": "4 N at 1.89 to 1.90 Å", "replaces_atom": 55, "counts_as_the_interface": false, "energy_eV": {"r2SCAN": 0.06}}, {"relaxed_in": "r2SCAN", "place": "the third atomic layer of GaN", "sort": "in place of Ga", "height_over_the_boundary_A": -3.6, "neighbours": "4 N at 1.90 Å", "replaces_atom": 61, "counts_as_the_interface": true, "energy_eV": {"r2SCAN": 0.07}, "band_offset_shift_eV": {"r2SCAN": 0.06}}, {"relaxed_in": "r2SCAN", "place": "the third atomic layer of GaN", "sort": "in place of Ga", "height_over_the_boundary_A": -3.6, "neighbours": "4 N at 1.90 Å", "replaces_atom": 63, "counts_as_the_interface": true, "energy_eV": {"r2SCAN": 0.08}, "band_offset_shift_eV": {"r2SCAN": 0.04}}, {"relaxed_in": "r2SCAN", "place": "the first atomic layer of GaN", "sort": "in place of Ga", "height_over_the_boundary_A": -1.0, "neighbours": "4 N at 1.88 to 1.91 Å", "replaces_atom": 69, "counts_as_the_interface": true, "energy_eV": {"r2SCAN": 0.05, "HSE06": 0.05}, "band_offset_shift_eV": {"r2SCAN": 0.03, "HSE06": 0.04}}, {"relaxed_in": "r2SCAN", "place": "the second atomic layer of In₀.₂₅Ga₀.₇₅N", "sort": "in place of Ga", "height_over_the_boundary_A": 1.6, "neighbours": "4 N at 1.87 to 1.92 Å", "replaces_atom": 77, "counts_as_the_interface": true, "energy_eV": {"r2SCAN": 0.0, "HSE06": 0.0}, "band_offset_shift_eV": {"r2SCAN": 0.04, "HSE06": 0.04}}, {"relaxed_in": "r2SCAN", "place": "the interior of In₀.₂₅Ga₀.₇₅N", "sort": "in place of Ga", "height_over_the_boundary_A": 12.5, "neighbours": "4 N at 1.87 to 1.90 Å", "replaces_atom": 109, "counts_as_the_interface": false, "energy_eV": {"r2SCAN": -0.01, "HSE06": -0.01}}], "change_in_an_electrons_potential_energy": {"about": "In r²SCAN, with the dopant on that lowest site: the median over the other atoms in slices of 4 Å, against the deep atoms of GaN.", "height_over_the_boundary_A": [-22, -18, -14, -10, -6, -2, 2, 6, 10, 14, 18, 22], "eV": [0.01, 0.0, 0.0, 0.0, 0.0, -0.01, 0.04, 0.02, 0.02, 0.01, 0.01, 0.01]}, "structures": {"about": "Cartesian positions in Å, both relaxed in r²SCAN. The doped one has the lowest site at the interface, and began from PET-MAD's relaxed structure. Atoms count from 1.", "cell": [[6.3656, 0.0, 0.0], [-3.1828, 5.5127, 0.0], [0.0, 0.0, 47.6252]], "boundary_z": 23.07, "clean": ["N 0.000 1.827 0.677", "N -1.602 4.600 0.676", "N 3.183 1.838 0.812", "N 1.601 4.600 0.677", "Ga 1.579 0.912 1.369", "Ga 4.786 0.912 1.369", "Ga 0.000 3.675 1.312", "Ga 3.182 3.690 1.369", "N 1.584 0.915 3.312", "N 4.781 0.915 3.312", "N 0.000 3.676 3.276", "N 3.182 3.684 3.312", "Ga 0.000 1.843 3.950", "Ga -1.588 4.592 3.950", "Ga 3.183 1.838 3.939", "Ga 1.587 4.592 3.950", "N 0.000 1.841 5.897", "N -1.589 4.593 5.897", "N 3.182 1.838 5.890", "N 1.588 4.593 5.897", "Ga 1.592 0.920 6.538", "Ga 4.773 0.920 6.538", "Ga -0.001 3.676 6.546", "Ga 3.182 3.675 6.538", "N 1.591 0.919 8.487", "N 4.774 0.919 8.487", "N -0.001 3.676 8.492", "N 3.182 3.676 8.487", "Ga 0.000 1.838 9.133", "Ga -1.593 4.595 9.133", "Ga 3.182 1.838 9.132", "Ga 1.591 4.595 9.133", "N -0.001 1.838 11.081", "N -1.592 4.595 11.081", "N 3.182 1.838 11.080", "N 1.591 4.595 11.081", "Ga 1.591 0.919 11.726", "Ga 4.773 0.919 11.726", "Ga -0.001 3.676 11.726", "Ga 3.182 3.675 11.726", "N 1.591 0.919 13.674", "N 4.773 0.919 13.674", "N -0.001 3.676 13.675", "N 3.182 3.675 13.674", "Ga -0.001 1.837 14.319", "Ga -1.593 4.595 14.319", "Ga 3.182 1.838 14.320", "Ga 1.591 4.595 14.319", "N -0.002 1.837 16.267", "N -1.594 4.595 16.267", "N 3.181 1.838 16.268", "N 1.591 4.595 16.267", "Ga 1.590 0.919 16.914", "Ga 4.772 0.919 16.914", "Ga -0.002 3.676 16.907", "Ga 3.181 3.675 16.914", "N 1.590 0.919 18.863", "N 4.772 0.919 18.864", "N -0.002 3.675 18.853", "N 3.181 3.675 18.863", "Ga -0.002 1.843 19.503", "Ga -1.589 4.592 19.503", "Ga 3.181 1.838 19.513", "Ga 1.585 4.592 19.504", "N -0.002 1.847 21.450", "N -1.586 4.589 21.450", "N 3.181 1.838 21.468", "N 1.581 4.589 21.450", "Ga 1.579 0.913 22.090", "Ga 4.782 0.913 22.090", "Ga -0.002 3.675 22.125", "Ga 3.181 3.687 22.090", "N 1.507 0.871 24.020", "N 4.854 0.871 24.020", "N -0.002 3.675 24.101", "N 3.180 3.769 24.020", "Ga -0.002 1.816 24.722", "Ga -1.612 4.604 24.722", "In 3.181 1.837 24.815", "Ga 1.608 4.604 24.722", "N -0.002 1.739 26.676", "N -1.678 4.642 26.676", "N 3.181 1.837 26.949", "N 1.674 4.642 26.676", "Ga 1.552 0.896 27.436", "Ga 4.810 0.896 27.436", "In -0.002 3.674 27.480", "Ga 3.181 3.719 27.436", "N 1.494 0.863 29.384", "N 4.869 0.863 29.384", "N -0.001 3.674 29.625", "N 3.182 3.785 29.384", "Ga -0.001 1.798 30.142", "Ga -1.627 4.613 30.142", "In 3.182 1.837 30.155", "Ga 1.625 4.613 30.143", "N -0.001 1.730 32.087", "N -1.685 4.647 32.087", "N 3.182 1.837 32.310", "N 1.684 4.647 32.087", "Ga 1.559 0.900 32.838", "Ga 4.805 0.900 32.838", "In -0.001 3.675 32.864", "Ga 3.182 3.711 32.838", "N 1.499 0.866 34.784", "N 4.866 0.866 34.784", "N 0.000 3.675 35.015", "N 3.182 3.782 34.784", "Ga 0.000 1.800 35.537", "Ga -1.625 4.613 35.536", "In 3.183 1.838 35.562", "Ga 1.624 4.613 35.536", "N 0.000 1.731 37.482", "N -1.685 4.648 37.482", "N 3.183 1.838 37.712", "N 1.684 4.648 37.482", "Ga 1.559 0.901 38.235", "Ga 4.806 0.901 38.235", "In 0.000 3.676 38.259", "Ga 3.182 3.713 38.235", "N 1.500 0.867 40.180", "N 4.865 0.867 40.180", "N 0.000 3.676 40.410", "N 3.183 3.781 40.180", "Ga 0.000 1.800 40.930", "Ga -1.625 4.614 40.930", "In 3.183 1.839 40.966", "Ga 1.625 4.614 40.930", "N 0.000 1.730 42.874", "N -1.685 4.649 42.874", "N 3.183 1.838 43.121", "N 1.685 4.649 42.874", "Ga 1.553 0.898 43.634", "Ga 4.812 0.898 43.634", "In 0.000 3.676 43.645", "Ga 3.183 3.720 43.634", "N 1.487 0.859 45.581", "N 4.878 0.859 45.581", "N 0.000 3.676 45.788", "N 3.183 3.797 45.581", "Ga 0.000 1.813 46.339", "Ga -1.613 4.607 46.339", "In 3.183 1.838 46.310", "Ga 1.613 4.607 46.339"], "doped": ["N 0.018 1.836 0.690", "N -1.583 4.610 0.690", "N 3.201 1.847 0.826", "N 1.620 4.610 0.690", "Ga 1.597 0.922 1.383", "Ga 4.805 0.922 1.383", "Ga 0.018 3.685 1.326", "Ga 3.201 3.699 1.383", "N 1.603 0.924 3.328", "N 4.799 0.924 3.328", "N 0.018 3.685 3.292", "N 3.201 3.693 3.328", "Ga 0.018 1.852 3.966", "Ga -1.569 4.601 3.966", "Ga 3.201 1.847 3.955", "Ga 1.605 4.601 3.966", "N 0.017 1.849 5.914", "N -1.571 4.601 5.914", "N 3.200 1.847 5.908", "N 1.606 4.602 5.914", "Ga 1.610 0.928 6.556", "Ga 4.791 0.928 6.556", "Ga 0.017 3.684 6.564", "Ga 3.200 3.683 6.556", "N 1.608 0.927 8.506", "N 4.791 0.927 8.506", "N 0.017 3.684 8.511", "N 3.200 3.684 8.506", "Ga 0.017 1.845 9.153", "Ga -1.575 4.603 9.153", "Ga 3.200 1.846 9.152", "Ga 1.609 4.603 9.153", "N 0.016 1.845 11.102", "N -1.575 4.602 11.102", "N 3.199 1.846 11.101", "N 1.608 4.602 11.102", "Ga 1.608 0.927 11.747", "Ga 4.790 0.927 11.747", "Ga 0.016 3.683 11.747", "Ga 3.199 3.683 11.747", "N 1.608 0.927 13.696", "N 4.790 0.927 13.696", "N 0.016 3.683 13.696", "N 3.199 3.683 13.695", "Ga 0.016 1.845 14.341", "Ga -1.576 4.602 14.341", "Ga 3.199 1.845 14.342", "Ga 1.608 4.602 14.341", "N 0.016 1.844 16.290", "N -1.577 4.602 16.290", "N 3.199 1.845 16.291", "N 1.609 4.602 16.290", "Ga 1.608 0.926 16.937", "Ga 4.790 0.926 16.937", "Ga 0.016 3.683 16.931", "Ga 3.199 3.682 16.939", "N 1.609 0.926 18.887", "N 4.789 0.926 18.887", "N 0.016 3.683 18.876", "N 3.199 3.682 18.890", "Ga 0.016 1.849 19.525", "Ga -1.570 4.599 19.529", "Ga 3.199 1.843 19.539", "Ga 1.602 4.600 19.529", "N 0.016 1.853 21.468", "N -1.565 4.598 21.477", "N 3.199 1.842 21.496", "N 1.597 4.598 21.476", "Ga 1.595 0.921 22.119", "Ga 4.803 0.921 22.119", "Ga 0.016 3.678 22.153", "Ga 3.199 3.695 22.109", "N 1.493 0.899 24.054", "N 4.904 0.899 24.054", "N 0.016 3.644 24.133", "N 3.199 3.780 24.034", "Al 0.016 1.820 24.727", "Ga -1.592 4.614 24.733", "In 3.198 1.844 24.820", "Ga 1.625 4.614 24.733", "N 0.017 1.747 26.628", "N -1.658 4.651 26.684", "N 3.200 1.847 26.953", "N 1.692 4.651 26.684", "Ga 1.564 0.909 27.430", "Ga 4.835 0.909 27.430", "In 0.017 3.672 27.475", "Ga 3.200 3.728 27.440", "N 1.509 0.876 29.380", "N 4.890 0.876 29.379", "N 0.017 3.685 29.621", "N 3.200 3.796 29.386", "Ga 0.017 1.810 30.144", "Ga -1.608 4.626 30.139", "In 3.200 1.846 30.151", "Ga 1.642 4.626 30.139", "N 0.018 1.742 32.088", "N -1.666 4.660 32.085", "N 3.200 1.849 32.308", "N 1.701 4.660 32.085", "Ga 1.578 0.912 32.838", "Ga 4.823 0.912 32.838", "In 0.018 3.688 32.864", "Ga 3.201 3.723 32.835", "N 1.517 0.877 34.785", "N 4.885 0.877 34.785", "N 0.018 3.687 35.016", "N 3.201 3.793 34.783", "Ga 0.018 1.811 35.538", "Ga -1.606 4.624 35.538", "In 3.201 1.849 35.564", "Ga 1.643 4.624 35.538", "N 0.019 1.741 37.485", "N -1.666 4.659 37.485", "N 3.201 1.849 37.715", "N 1.703 4.659 37.485", "Ga 1.578 0.911 38.239", "Ga 4.825 0.911 38.239", "In 0.019 3.686 38.263", "Ga 3.201 3.723 38.239", "N 1.519 0.877 40.186", "N 4.884 0.877 40.186", "N 0.019 3.686 40.416", "N 3.202 3.791 40.186", "Ga 0.019 1.810 40.937", "Ga -1.606 4.624 40.937", "In 3.202 1.848 40.973", "Ga 1.643 4.624 40.937", "N 0.019 1.740 42.883", "N -1.667 4.659 42.883", "N 3.201 1.848 43.129", "N 1.704 4.659 42.883", "Ga 1.572 0.907 43.644", "Ga 4.831 0.907 43.644", "In 0.019 3.686 43.655", "Ga 3.201 3.730 43.643", "N 1.506 0.869 45.592", "N 4.897 0.869 45.592", "N 0.018 3.685 45.799", "N 3.201 3.806 45.592", "Ga 0.019 1.823 46.351", "Ga -1.595 4.617 46.351", "In 3.201 1.848 46.323", "Ga 1.632 4.617 46.351"]}, "notes_on_the_results": {"warnings": ["The clean cell has a built-in field, so its band edges are followed to the boundary, and in r²SCAN its offsets change by 0.05 eV for each Å by which that is placed differently."]}, "run_times": ["r²SCAN relaxation in our DFT code, 11 runs (144 atoms): 91 to 220 s each on 16 vCPUs (AMD EPYC).", "search of the dopant's sites with the learned potential PET-MAD (144 atoms): 207 s on 16 vCPUs (AMD EPYC).", "r²SCAN single point in our DFT code, 20 runs (4 to 144 atoms): 7 to 518 s each on 16 vCPUs (AMD EPYC).", "HSE06 single point in our DFT code, 10 runs (144 atoms): 97 to 193 s each on 32 vCPUs (AMD EPYC).", "r²SCAN relaxation in our DFT code, 4 runs (576 atoms): 253 to 669 s each on 32 vCPUs (AMD EPYC).", "r²SCAN single point in our DFT code, 4 runs (576 atoms): 448 to 862 s each on 60 vCPUs (AMD EPYC, Intel Xeon).", "r²SCAN band edges of a bulk crystal in our DFT code, 4 runs (4 to 16 atoms): 6 to 20 s each on 16 vCPUs (AMD EPYC).", "HSE06 band edges of a bulk crystal in our DFT code, 2 runs (4 to 16 atoms): 10 to 43 s each on 16 vCPUs (AMD EPYC)."]}